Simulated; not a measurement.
{"formula": "Rb2BaCd2Se4", "space_group": "C2/m", "property": "refractive index and optical absorption", "method": {"name": "r²SCAN+rVV10 by independent particles, moved to HSE06's gap, without excitons, local fields, phonons or spin–orbit coupling", "program": "dft", "known_error": "In our tests on 54 crystals with direct gaps over 1.2 eV, it missed the refractive index measured below the gap by 3% on average, while Abbe numbers were about a quarter too high, and absorption near the edge was often only half the measured."}, "notes": ["The onsets share the error of HSE06's gap. In our tests on 150 semiconductors to which it gave 1 to 4 eV, HSE06 missed the measured gap by 0.3 eV on average, and was up to about 1 eV too narrow in ionic ones.", "The remaining notes are on the crystal's structure and ground state.", "The gap in r²SCAN+rVV10 is typically 20 to 30% too narrow, by our tests."], "structure": {"cell": {"a": 17.082, "b": 4.445, "c": 8.353, "beta": 110.99}, "sites": [["Rb", "4i", 0.1237, 0, 0.5474], ["Ba", "2a", 0, 0, 0], ["Cd", "4i", 0.3274, 0, 0.023], ["Se", "4i", 0.2111, 0, 0.1821], ["Se", "4i", 0.4756, 0, 0.2557]], "relaxed_in": "r²SCAN+rVV10", "starting_structure": "a calculated one from the Alexandria database"}, "values": {"refractive_index_at_long_wavelengths": 2.19, "electronic_permittivity": 4.82, "refractive_index_at_589_nm": 2.37, "refractive_index_at_589_nm_by_polarisation": {"at 16° from a": 2.35, "along b": 2.37, "at 37° from c": 2.38}, "birefringence_at_long_wavelengths": 0.041, "birefringence_at_589_nm": 0.038, "abbe_number": null, "onset_of_direct_absorption_at_1_per_μm_eV": 2.31, "onset_above_band_gap_eV": 0.18, "onset_of_direct_absorption_at_10_per_μm_eV": 3.52, "direct_absorption_at_589_nm_per_μm": 0, "efficiency_of_an_ideal_solar_cell_0.5_μm_thick_by_direct_absorption_percent": 14.9}, "ground_state": {"method": "r²SCAN+rVV10", "program": "dft", "energy_above_hull_meV_per_atom": 17, "magnetic_order": "none"}, "notes_on_the_results": {"notes": ["Every transition is moved up by 0.52 eV, which makes the least direct gap 2.19 eV, as in HSE06. The band gap in HSE06 is 2.13 eV, and without phonons nothing is absorbed between the two.", "The transition across r²SCAN+rVV10's least direct gap, at Γ, is allowed: its Kane energy 2|p|²/m is 1.15 eV, as a mean over polarisations.", "Some polarisation reaches 1 per μm at 2.21 eV, and at 2.65 eV all of them do, a spread of 0.44 eV. The first polarisation lies along c and the last nearly perpendicular to the bc plane, 89° apart.", "Up to 9 eV, the mean ε₂, smoothed by 0.1 eV, has a peak of 7.0 at 5.6 eV.", "The mean index rises by 0.1363 from 656 to 486 nm, for an Abbe number of 10.0, which doesn't count, since the crystal absorbs at or near those wavelengths.", "Sunlight (AM1.5G) offers 11.9 mA/cm² above the band gap of 2.13 eV, of which a film 500 nm thick on a mirror, with no reflection at its front, absorbs 8.9 by direct transitions. With only the radiative loss of a perfect absorber with that gap, a film's efficiency would be 14.9%."]}, "run_times": {"this_property": ["HSE06 single point with band energies (9 atoms, 36 k-points, bands at 5 k-points): 43 s on 16 vCPUs (Intel Xeon).", "r²SCAN+rVV10 single point with independent-particle optics (9 atoms, 60 k-points, 30-point k-mesh for the optics, 123 bands, k·p interpolation between the k-points): 1.8 min on 4 vCPUs (Intel Xeon).", "r²SCAN+rVV10 single point with independent-particle optics (9 atoms, 60 k-points, 1 k-point for the optics, 24 empty bands): 57 s on 4 vCPUs (Intel Xeon).", "Together these used 22 vCPU-minutes."]}}